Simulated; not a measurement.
{"formula": "ZrSiS", "space_group": "P4/nmm", "property": "the optical frequencies, with the atoms that move in each", "method": {"name": "lattice dynamics at Γ, starting from the crystal as relaxed in r²SCAN+rVV10", "program": "our DFT code", "run_in": "r²SCAN+rVV10", "as_run": ["Our DFT code calculated the vibrations at Γ from displacements in r²SCAN+rVV10, for the relaxed crystal."], "in_general": "The harmonic frequencies at the zone centre of the primitive cell are calculated in the ground state's own method and magnetic order, for a metal or an insulator. They leave out the longitudinal shift, anharmonicity and the rest of the zone, so they can't show that a crystal is stable. Against 15 or more crystals' measurements, r²SCAN's and HSE06's highest frequency was typically 2 or 3% off, more if soft. Our DFT code gives the force constants, or VASP the forces on displaced atoms, from which our own scripts take them. The scripts impose the crystal's symmetry and the acoustic sum rule, and find the modes."}, "notes": ["Our DFT code calculated the vibrations at Γ from displacements in r²SCAN+rVV10, for the relaxed crystal."], "structure": {"origin_choice": 2, "cell": {"a": 3.543, "c": 8.112}, "sites": [["Zr", "2c", 0.25, 0.25, 0.2691], ["Si", "2a", 0.75, 0.25, 0], ["S", "2c", 0.25, 0.25, 0.622]], "relaxed_in": "r²SCAN+rVV10", "starting_structure": "a measured one from the Crystallography Open Database"}, "values": {"lowest_optical_vibration_at_Γ_in_cm⁻¹": 134, "highest_vibration_at_Γ_without_the_longitudinal_shift_in_cm⁻¹": 348}, "notes_on_the_results": {"notes": ["Optical vibrations at Γ in cm⁻¹, each with the element that has the largest share of its kinetic energy: 134 (×2, 85% Zr), 198 (×2, 77% Si), 201 (82% Zr), 273 (79% S), 285 (×2, 62% S), 304 (82% S), 314 (100% Si), 315 (×2, 65% S), 346 (×2, 72% Si), 348 (77% Si).", "Each element's frequency in cm⁻¹, if one of its atoms moved in every primitive cell, all in step, with the other atoms held, as a root mean square over sites and directions: Zr 189, Si 285 and S 271. That leaves out the forces between an atom and its own copies, the nearest 3.5 Å away, so an atom that moved alone could be far faster. The root mean square of all the frequencies at Γ, with the three acoustic ones as zero, is 252 cm⁻¹."]}, "run_times": {"this_calculation": ["Our DFT code, r²SCAN+rVV10 finite-difference Γ-point phonons with their ground state (6 atoms, 800 k-points): 34 s on 16 vCPUs (AMD EPYC)."]}}